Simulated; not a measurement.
{"material": "YCu₂ on O-terminated diamond(110)", "family": "contacts to diamond", "design": {"semiconductor": "diamond", "face": "(110)", "contact": "YCu2", "termination": "O"}, "name": "YCu₂ on O-terminated diamond(110)", "semiconductor": "diamond", "semiconductor_face": "(110)", "contact": "YCu2", "contact_structure": "relaxed from COD 2310298", "contact_space_group": "Imma", "spin": "none, so any magnetic order is left out", "terminating_element": "O", "segregated_element": null, "method": "Periodic cells of alternating semiconductor and contact, each with two interfaces and its own orientation of the contact, which takes the strain. The learned potential PET-MAD chose each cell's endings and arrangement. Our DFT code then relaxed all but the semiconductor's middle in r²SCAN (PAW, 480 eV). A barrier joins r²SCAN's Fermi level to the bulk's HSE06 band edges through the electrostatic potential in that middle, with spin–orbit coupling in the valence edge. It and the interface energy are means of the cell's two interfaces. The interface energy is against the bulk semiconductor and the strained contact, whose strain energy is the learned potential's, at the chemical potentials given, which are in the middle of any range that is left free, and against the pure element for any added atoms. That with no reservoir has each cell at the potentials that favour it least, of those that the two crystals allow. A relaxation has settled once its forces are under 0.12 eV/Å and the next step promises under 0.03 eV, or once they are under 0.35 eV/Å and two steps have gained under 0.03 eV.", "check_against_measurements": {"summary": "This method failed its comparison with measurements on such contacts. Against published hole barriers of 38 contacts on bare or terminated diamond, it was 0.62 eV off (root mean square), and 0.31 eV too high on average. The difference between two contacts or terminations was 0.66 eV off, which ties with the 0.67 eV of predicting none. Compounds and interface energies are unchecked. That comparison came before terminated faces were made to keep their order, and a rerun of most of those cases was no better. The calculated gap is 5.30 eV, against a measured 5.47 (as quoted by Baumann and Nemanich, Journal of Applied Physics 83, 2072, 1998). So these values are this method's, and aren't known to be a real contact's.", "properties": {}}, "notes": ["with one cell, the barrier is that of the arrangement found, and another search could give a different one", "the interface energy includes the added atoms' binding, against their own gas or crystal, so it can be negative", "every interface is clean and at 0 K; the search lets the outer 3 to 4 Å of each crystal mix, which for a reactive metal can take up most or all of the contact, as that may be only 11 Å thick", "the search is short and can miss the lowest arrangement, and the barriers have no image lowering or band bending", "the k-mesh is shifted to leave out the zone's centre, so states at a band's very edge aren't sampled; a negative barrier means that the Fermi level lies in the band, and its size is rough", "VASP supplied the band edges' small steps from the k-mesh to the true extrema, and the spin–orbit shift", "each face has one terminating atom for each of its outer atoms, and the search favoured arrangements that keep that layer on it under the contact"], "electron_barrier_eV": 3.38, "hole_barrier_eV": 1.92, "hse06_band_gap_eV": 5.3, "interface_energy_J_per_m2": -1.81, "interface_energy_with_no_reservoir_J_per_m2": -1.69, "values_are": "means over the cells", "cells_without_a_result": 0, "barrier_standard_error_eV": 0.52, "barrier_standard_error_is": "from the 0.52 eV by which such a contact's cells usually scatter", "chemical_potentials_against_the_elements_eV": {"C": 0.0, "Y": -0.39, "Cu": -0.19}, "cells": [{"contact_face": "(110)", "contact_strains_percent": [-1.6, -6.5], "area_angstrom2": 53.8, "formula": "C168Cu28O24Y16", "electron_barrier_eV": 3.38, "hole_barrier_eV": 1.92, "interface_energy_J_per_m2": -1.81, "rough_electron_barriers_at_the_semiconductors_upper_and_lower_faces_from_the_field_in_its_middle_eV": [3.1, 3.66], "k_mesh": [4, 4, 1], "largest_force_eV_per_angstrom": 0.248, "relaxation_settled": true, "thickest_mixed_layer_angstrom": 0.0, "contact_atoms": 44, "contact_atoms_over_3.6_angstrom_from_the_semiconductors": 36, "structure_from_the_learned_potential": {"lattice_angstrom": [[0.0, 7.121, 0.0], [-7.553, 0.0, 0.0], [-2.829, 2.526, 35.302]], "species": ["Cu", "Cu", "Cu", "Cu", "Cu", "Cu", "Cu", "Cu", "Y", "Y", "Y", "Y", "O", "O", "O", "O", "O", "O", "O", "O", "O", "O", "O", "O", "C", "C", "C", "C", "C", "C", "C", "C", "C", "C", "C", "C", "C", "C", "C", "C", "C", "C", "C", "C", "C", "C", "C", "C", "C", "C", "C", "C", "C", "C", "C", "C", "C", "C", "C", "C", "C", "C", "C", "C", "C", "C", "C", "C", "C", "C", "C", "C", "C", "C", "C", "C", "C", "C", "C", "C", "C", "C", "C", "C", "C", "C", "C", "C", "C", "C", "C", "C", "C", "C", "C", "C", "C", "C", "C", "C", "C", "C", "C", "C", "C", "C", "C", "C", "C", "C", "C", "C", "C", "C", "C", "C", "C", "C", "C", "C", "C", "C", "C", "C", "C", "C", "C", "C", "C", "C", "C", "C", "C", "C", "C", "C", "C", "C", "C", "C", "C", "C", "C", "C", "C", "C", "C", "C", "C", "C", "C", "C", "C", "C", "C", "C", "C", "C", "C", "C", "C", "C", "C", "C", "C", "C", "C", "C", "C", "C", "C", "C", "C", "C", "C", "C", "C", "C", "C", "C", "C", "C", "C", "C", "C", "C", "C", "C", "C", "C", "C", "C", "O", "O", "O", "O", "O", "O", "O", "O", "O", "O", "O", "O", "Y", "Y", "Y", "Cu", "Cu", "Cu", "Y", "Cu", "Cu", "Cu", "Cu", "Cu", "Y", "Y", "Cu", "Cu", "Cu", "Cu", "Y", "Y", "Cu", "Cu", "Cu", "Cu", "Y", "Y", "Cu", "Cu", "Cu", "Cu", "Y", "Y"], "cartesian_positions_angstrom": [[-7.357, 6.229, -14.138], [-3.892, 3.09, -13.922], [-3.676, 0.777, -13.617], [-0.424, 4.061, -13.559], [-5.543, 4.707, -13.442], [-1.879, 2.348, -12.996], [-5.658, -0.061, -12.715], [-1.486, 7.158, -12.883], [-7.512, 5.145, -10.967], [-0.018, 1.521, -10.917], [-4.107, 2.696, -10.885], [-3.466, 6.298, -10.857], [-3.733, 4.54, -9.69], [-3.845, 0.98, -9.664], [-7.296, 3.261, -9.639], [-1.378, 4.714, -9.618], [-0.25, 6.804, -9.586], [-6.21, 1.188, -9.515], [-2.458, 2.671, -9.225], [-6.093, 5.236, -9.228], [-1.46, 1.675, -9.216], [-5.113, 6.247, -9.209], [-5.09, 2.878, -9.156], [-2.46, 6.436, -9.135], [-7.466, 3.626, -8.289], [-1.247, 4.4, -8.286], [-3.709, 4.36, -8.252], [-0.097, 0.059, -8.247], [-3.851, 0.802, -8.232], [-6.317, 0.829, -8.218], [-2.447, 3.518, -8.085], [-4.997, 3.577, -8.066], [-2.562, 0.02, -8.056], [-5.11, 7.076, -8.057], [-6.211, 4.473, -8.038], [-1.352, 0.916, -8.024], [-7.533, 2.667, -6.98], [-1.269, 5.35, -6.979], [-0.035, 6.227, -6.974], [-6.301, 1.791, -6.961], [-3.766, 5.345, -6.952], [-3.796, 1.79, -6.952], [-5.032, 2.658, -6.879], [-2.535, 6.225, -6.875], [-6.306, 5.361, -6.87], [-1.261, 1.806, -6.866], [-2.518, 2.664, -6.874], [-5.044, 6.213, -6.866], [-7.549, 3.564, -5.686], [-1.26, 4.439, -5.697], [-6.302, 0.88, -5.688], [-0.011, 0.002, -5.681], [-3.781, 4.436, -5.673], [-3.779, 0.877, -5.672], [-5.034, 7.119, -5.637], [-2.527, 3.56, -5.642], [-2.518, 7.117, -5.639], [-5.043, 3.555, -5.645], [-6.305, 4.452, -5.64], [-1.256, 0.89, -5.635], [-1.261, 5.339, -4.422], [-7.55, 2.666, -4.412], [-6.296, 1.777, -4.418], [-0.005, 6.228, -4.413], [-3.782, 1.782, -4.41], [-3.775, 5.342, -4.41], [-2.519, 6.234, -4.396], [-1.255, 1.782, -4.395], [-2.521, 2.667, -4.394], [-5.038, 2.672, -4.396], [-6.303, 5.341, -4.394], [-5.038, 6.226, -4.39], [0.0, 0.0, -3.147], [-1.259, 4.451, -3.147], [0.0, 3.561, -3.147], [-1.259, 0.89, -3.147], [-5.036, 0.0, -3.147], [-6.294, 4.451, -3.147], [-5.036, 3.561, -3.147], [-6.294, 0.89, -3.147], [-2.518, 0.0, -3.147], [-3.777, 4.451, -3.147], [-2.518, 3.561, -3.147], [-3.777, 0.89, -3.147], [-6.294, 1.78, -1.888], [0.0, 6.231, -1.888], [-6.294, 5.341, -1.888], [0.0, 2.67, -1.888], [-3.777, 1.78, -1.888], [-5.036, 6.231, -1.888], [-3.777, 5.341, -1.888], [-5.036, 2.67, -1.888], [-1.259, 1.78, -1.888], [-2.518, 6.231, -1.888], [-1.259, 5.341, -1.888], [-2.518, 2.67, -1.888], [-5.036, 3.561, -0.629], [-6.294, 0.89, -0.629], [-5.036, 0.0, -0.629], [-6.294, 4.451, -0.629], [-2.518, 3.561, -0.629], [-3.777, 0.89, -0.629], [-2.518, 0.0, -0.629], [-3.777, 4.451, -0.629], [0.0, 3.561, -0.629], [-1.259, 0.89, -0.629], [0.0, 0.0, -0.629], [-1.259, 4.451, -0.629], [-3.777, 5.341, 0.629], [-5.036, 2.67, 0.629], [-3.777, 1.78, 0.629], [-5.036, 6.231, 0.629], [-1.259, 5.341, 0.629], [-2.518, 2.67, 0.629], [-1.259, 1.78, 0.629], [-2.518, 6.231, 0.629], [-6.294, 5.341, 0.629], [-7.553, 2.67, 0.629], [-6.294, 1.78, 0.629], [-7.553, 6.231, 0.629], [-2.518, 0.0, 1.888], [-3.777, 4.451, 1.888], [-2.518, 3.561, 1.888], [-3.777, 0.89, 1.888], [0.0, 0.0, 1.888], [-1.259, 4.451, 1.888], [0.0, 3.561, 1.888], [-1.259, 0.89, 1.888], [-5.036, 0.0, 1.888], [-6.294, 4.451, 1.888], [-5.036, 3.561, 1.888], [-6.294, 0.89, 1.888], [-1.259, 1.78, 3.147], [-2.518, 6.231, 3.147], [-1.259, 5.341, 3.147], [-2.518, 2.67, 3.147], [-6.294, 1.78, 3.147], [-7.553, 6.231, 3.147], [-6.294, 5.341, 3.147], [-7.553, 2.67, 3.147], [-3.777, 1.78, 3.147], [-5.036, 6.231, 3.147], [-3.777, 5.341, 3.147], [-5.036, 2.67, 3.147], [-2.517, 3.563, 4.395], [-5.038, 0.001, 4.404], [-1.258, 0.893, 4.396], [-6.298, 0.896, 4.4], [-1.253, 4.449, 4.395], [-2.52, 7.121, 4.399], [-5.032, 3.56, 4.401], [-3.773, 4.451, 4.41], [0.003, 0.003, 4.409], [0.007, 3.564, 4.417], [-3.776, 0.888, 4.407], [-6.291, 4.449, 4.42], [-2.517, 2.681, 5.643], [-6.296, 1.786, 5.645], [-1.256, 1.786, 5.645], [-5.03, 6.232, 5.662], [-1.245, 5.338, 5.639], [-2.515, 6.224, 5.64], [-5.023, 2.673, 5.648], [-3.779, 5.352, 5.683], [0.004, 6.22, 5.688], [-3.764, 1.79, 5.67], [-7.55, 2.664, 5.687], [-6.29, 5.34, 5.698], [-6.298, 0.855, 6.875], [-1.259, 0.873, 6.873], [-2.515, 0.006, 6.867], [-2.515, 3.6, 6.885], [-5.03, 0.007, 6.894], [-1.255, 4.448, 6.884], [-5.035, 3.572, 6.899], [-3.785, 4.463, 6.973], [-0.016, 7.116, 6.971], [-3.757, 0.878, 6.949], [-6.293, 4.442, 7.0], [-7.545, 3.562, 7.001], [-6.231, 1.724, 8.047], [-2.466, 2.698, 8.044], [-5.026, 2.631, 8.066], [-1.294, 1.769, 8.057], [-1.318, 5.331, 8.072], [-2.491, 6.265, 8.075], [-5.079, 6.293, 8.134], [-3.725, 1.873, 8.237], [-7.524, 2.531, 8.28], [-6.278, 5.385, 8.301], [-0.055, 6.148, 8.304], [-3.788, 5.489, 8.318], [-5.209, 3.299, 9.163], [-6.11, 0.972, 9.243], [-1.477, 1.036, 9.236], [-1.422, 4.549, 9.245], [-2.426, 7.068, 9.242], [-5.069, 0.016, 9.271], [-2.369, 3.425, 9.278], [-6.189, 4.989, 9.609], [-3.655, 1.713, 9.647], [-7.545, 2.801, 9.669], [-3.744, 5.213, 9.677], [-0.211, 6.468, 9.693], [-4.159, 3.414, 10.843], [0.009, 1.038, 10.939], [-0.003, 4.654, 11.032], [-2.916, 6.211, 11.225], [-5.082, 6.839, 12.427], [-2.059, 3.508, 12.546], [-2.144, 0.894, 13.438], [-6.472, 2.125, 13.423], [-3.263, 5.39, 13.524], [-7.244, 6.652, 13.707], [-5.751, 4.659, 13.693], [-3.985, 3.006, 14.097], [-0.897, 3.994, 14.847], [-4.892, 0.286, 15.095], [-5.906, 3.037, 15.662], [-2.141, 6.482, 15.664], [-2.75, 1.872, 16.086], [-6.583, 5.463, 16.096], [-0.098, 1.012, 16.82], [-3.803, 4.48, 16.777], [-1.11, 5.317, 17.547], [-4.893, 1.841, 17.599], [-5.536, 6.583, 18.02], [-1.791, 3.01, 18.134], [-6.57, 3.889, 18.703], [-2.795, 0.248, 18.658], [-3.878, 2.994, 19.539], [-0.13, 6.585, 19.395], [-0.565, 1.87, 19.986], [-4.486, 5.359, 19.921], [-5.553, 0.873, 20.624], [-1.763, 4.494, 20.818]]}, "structure_relaxed_in_r2scan": {"lattice_angstrom": [[0.0, 7.121, 0.0], [-7.553, 0.0, 0.0], [-2.829, 2.909, 35.358]], "species": ["Cu", "Cu", "Cu", "Cu", "Cu", "Cu", "Cu", "Cu", "Y", "Y", "Y", "Y", "O", "O", "O", "O", "O", "O", "O", "O", "O", "O", "O", "O", "C", "C", "C", "C", "C", "C", "C", "C", "C", "C", "C", "C", "C", "C", "C", "C", "C", "C", "C", "C", "C", "C", "C", "C", "C", "C", "C", "C", "C", "C", "C", "C", "C", "C", "C", "C", "C", "C", "C", "C", "C", "C", "C", "C", "C", "C", "C", "C", "C", "C", "C", "C", "C", "C", "C", "C", "C", "C", "C", "C", "C", "C", "C", "C", "C", "C", "C", "C", "C", "C", "C", "C", "C", "C", "C", "C", "C", "C", "C", "C", "C", "C", "C", "C", "C", "C", "C", "C", "C", "C", "C", "C", "C", "C", "C", "C", "C", "C", "C", "C", "C", "C", "C", "C", "C", "C", "C", "C", "C", "C", "C", "C", "C", "C", "C", "C", "C", "C", "C", "C", "C", "C", "C", "C", "C", "C", "C", "C", "C", "C", "C", "C", "C", "C", "C", "C", "C", "C", "C", "C", "C", "C", "C", "C", "C", "C", "C", "C", "C", "C", "C", "C", "C", "C", "C", "C", "C", "C", "C", "C", "C", "C", "C", "C", "C", "C", "C", "C", "O", "O", "O", "O", "O", "O", "O", "O", "O", "O", "O", "O", "Y", "Y", "Y", "Cu", "Cu", "Cu", "Y", "Cu", "Cu", "Cu", "Cu", "Cu", "Y", "Y", "Cu", "Cu", "Cu", "Cu", "Y", "Y", "Cu", "Cu", "Cu", "Cu", "Y", "Y", "Cu", "Cu", "Cu", "Cu", "Y", "Y"], "cartesian_positions_angstrom": [[-7.452, 5.709, -14.157], [-4.17, 2.548, -13.975], [-3.654, 0.316, -13.78], [-0.472, 3.517, -13.526], [-5.72, 4.186, -13.526], [-2.169, 2.101, -12.918], [-5.621, -0.55, -12.906], [-1.401, 7.051, -13.137], [-7.496, 5.079, -10.985], [-0.077, 1.489, -10.949], [-4.215, 2.69, -10.844], [-3.374, 6.29, -10.832], [-3.766, 4.496, -9.722], [-3.788, 0.945, -9.688], [-7.256, 3.235, -9.65], [-1.363, 4.704, -9.644], [-0.307, 6.801, -9.635], [-6.176, 1.126, -9.644], [-2.48, 2.675, -9.231], [-6.109, 5.26, -9.225], [-1.455, 1.696, -9.218], [-5.069, 6.222, -9.214], [-5.052, 2.774, -9.044], [-2.514, 6.33, -9.044], [-7.45, 3.62, -8.31], [-1.249, 4.397, -8.314], [-3.717, 4.361, -8.249], [-0.102, 0.059, -8.302], [-3.838, 0.798, -8.236], [-6.301, 0.834, -8.307], [-2.457, 3.52, -8.101], [-4.985, 3.579, -8.041], [-2.569, 0.013, -8.036], [-5.098, 7.074, -8.091], [-6.204, 4.476, -8.053], [-1.352, 0.913, -8.047], [-7.524, 2.669, -6.995], [-1.265, 5.354, -6.99], [-0.029, 6.232, -6.991], [-6.286, 1.795, -6.99], [-3.756, 5.352, -6.95], [-3.795, 1.791, -6.952], [-5.023, 2.677, -6.854], [-2.526, 6.234, -6.854], [-6.304, 5.363, -6.876], [-1.251, 1.802, -6.877], [-2.513, 2.659, -6.884], [-5.04, 6.218, -6.876], [-7.544, 3.565, -5.699], [-1.251, 4.448, -5.706], [-6.299, 0.888, -5.704], [-0.007, 0.005, -5.696], [-3.774, 4.444, -5.674], [-3.778, 0.885, -5.671], [-5.034, 7.122, -5.653], [-2.517, 3.562, -5.658], [-2.515, 7.12, -5.628], [-5.038, 3.559, -5.626], [-6.301, 4.459, -5.639], [-1.251, 0.899, -5.64], [-1.258, 5.339, -4.421], [-7.555, 2.671, -4.42], [-6.299, 1.78, -4.421], [-0.003, 6.23, -4.418], [-3.778, 1.784, -4.408], [-3.774, 5.343, -4.409], [-2.516, 6.233, -4.392], [-1.256, 1.783, -4.396], [-2.517, 2.674, -4.402], [-5.039, 2.671, -4.391], [-6.299, 5.345, -4.395], [-5.035, 6.233, -4.4], [0.0, 0.0, -3.147], [-1.259, 4.451, -3.147], [0.0, 3.561, -3.147], [-1.259, 0.89, -3.147], [-5.036, 0.0, -3.147], [-6.294, 4.451, -3.147], [-5.036, 3.561, -3.147], [-6.294, 0.89, -3.147], [-2.518, 0.0, -3.147], [-3.777, 4.451, -3.147], [-2.518, 3.561, -3.147], [-3.777, 0.89, -3.147], [-6.294, 1.78, -1.888], [0.0, 6.231, -1.888], [-6.294, 5.341, -1.888], [0.0, 2.67, -1.888], [-3.777, 1.78, -1.888], [-5.036, 6.231, -1.888], [-3.777, 5.341, -1.888], [-5.036, 2.67, -1.888], [-1.259, 1.78, -1.888], [-2.518, 6.231, -1.888], [-1.259, 5.341, -1.888], [-2.518, 2.67, -1.888], [-5.036, 3.561, -0.629], [-6.294, 0.89, -0.629], [-5.036, 0.0, -0.629], [-6.294, 4.451, -0.629], [-2.518, 3.561, -0.629], [-3.777, 0.89, -0.629], [-2.518, 0.0, -0.629], [-3.777, 4.451, -0.629], [0.0, 3.561, -0.629], [-1.259, 0.89, -0.629], [0.0, 0.0, -0.629], [-1.259, 4.451, -0.629], [-3.777, 5.341, 0.629], [-5.036, 2.67, 0.629], [-3.777, 1.78, 0.629], [-5.036, 6.231, 0.629], [-1.259, 5.341, 0.629], [-2.518, 2.67, 0.629], [-1.259, 1.78, 0.629], [-2.518, 6.231, 0.629], [-6.294, 5.341, 0.629], [-7.553, 2.67, 0.629], [-6.294, 1.78, 0.629], [-7.553, 6.231, 0.629], [-2.518, 0.0, 1.888], [-3.777, 4.451, 1.888], [-2.518, 3.561, 1.888], [-3.777, 0.89, 1.888], [0.0, 0.0, 1.888], [-1.259, 4.451, 1.888], [0.0, 3.561, 1.888], [-1.259, 0.89, 1.888], [-5.036, 0.0, 1.888], [-6.294, 4.451, 1.888], [-5.036, 3.561, 1.888], [-6.294, 0.89, 1.888], [-1.259, 1.78, 3.147], [-2.518, 6.231, 3.147], [-1.259, 5.341, 3.147], [-2.518, 2.67, 3.147], [-6.294, 1.78, 3.147], [-7.553, 6.231, 3.147], [-6.294, 5.341, 3.147], [-7.553, 2.67, 3.147], [-3.777, 1.78, 3.147], [-5.036, 6.231, 3.147], [-3.777, 5.341, 3.147], [-5.036, 2.67, 3.147], [-2.522, 3.561, 4.398], [-5.04, -0.002, 4.404], [-1.259, 0.892, 4.399], [-6.301, 0.888, 4.397], [-1.258, 4.449, 4.397], [-2.52, 7.12, 4.399], [-5.036, 3.558, 4.4], [-3.781, 4.45, 4.412], [-0.003, -0.002, 4.414], [0.003, 3.567, 4.416], [-3.779, 0.888, 4.412], [-6.292, 4.453, 4.424], [-2.526, 2.68, 5.648], [-6.298, 1.775, 5.644], [-1.258, 1.787, 5.645], [-5.036, 6.233, 5.668], [-1.25, 5.339, 5.643], [-2.522, 6.226, 5.646], [-5.036, 2.683, 5.648], [-3.785, 5.35, 5.683], [-0.002, 6.224, 5.694], [-3.781, 1.789, 5.677], [-7.548, 2.668, 5.683], [-6.3, 5.341, 5.708], [-6.298, 0.855, 6.87], [-1.262, 0.881, 6.871], [-2.522, 0.013, 6.87], [-2.521, 3.598, 6.881], [-5.031, 0.008, 6.9], [-1.257, 4.446, 6.882], [-5.031, 3.576, 6.891], [-3.784, 4.47, 6.972], [-0.016, 7.119, 6.97], [-3.76, 0.892, 6.96], [-6.294, 4.436, 7.003], [-7.544, 3.554, 7.0], [-6.225, 1.728, 8.045], [-2.464, 2.705, 8.048], [-5.023, 2.647, 8.052], [-1.298, 1.768, 8.065], [-1.323, 5.33, 8.082], [-2.494, 6.278, 8.089], [-5.078, 6.294, 8.147], [-3.729, 1.886, 8.253], [-7.523, 2.529, 8.283], [-6.282, 5.376, 8.32], [-0.062, 6.155, 8.315], [-3.79, 5.497, 8.33], [-5.171, 3.341, 9.127], [-6.115, 0.964, 9.225], [-1.488, 1.061, 9.249], [-1.411, 4.544, 9.242], [-2.437, 7.072, 9.252], [-5.063, 0.005, 9.277], [-2.359, 3.43, 9.272], [-6.225, 4.991, 9.627], [-3.695, 1.711, 9.64], [-7.514, 2.804, 9.665], [-3.747, 5.216, 9.686], [-0.235, 6.481, 9.684], [-4.167, 3.384, 10.849], [0.041, 1.082, 10.943], [-0.036, 4.708, 11.058], [-3.013, 6.24, 11.259], [-5.099, 6.729, 12.494], [-2.014, 3.295, 12.586], [-2.039, 0.684, 13.478], [-6.348, 2.043, 13.422], [-3.256, 5.242, 13.508], [-7.189, 6.489, 13.775], [-5.725, 4.532, 13.746], [-3.943, 2.833, 14.096], [-0.908, 3.873, 14.871], [-4.869, 0.161, 15.107], [-5.949, 2.892, 15.685], [-2.224, 6.348, 15.732], [-2.757, 1.748, 16.087], [-6.581, 5.341, 16.113], [-0.121, 0.842, 16.853], [-3.88, 4.331, 16.8], [-1.228, 5.212, 17.594], [-4.978, 1.725, 17.606], [-5.579, 6.448, 18.075], [-1.848, 2.841, 18.108], [-6.692, 3.784, 18.695], [-2.915, 0.16, 18.726], [-4.09, 2.83, 19.61], [-0.246, 6.49, 19.425], [-0.625, 1.756, 20.008], [-4.632, 5.216, 20.025], [-5.644, 0.673, 20.863], [-1.949, 4.342, 20.722]]}}], "notes_on_the_results": {"notes": ["the search could add or remove atoms at the chemical potentials given, as if from a reservoir, and the interface energy includes what that gained; had the two crystals been their only source, with pure elements left over, the same cells would give −1.69 J/m², or less if those elements reacted in turn"]}, "run_times": ["structure search with the learned potential PET-MAD, 2 runs (194 to 236 atoms): 1,384 to 1,537 s each on 16 vCPUs (AMD EPYC).", "r²SCAN relaxation in our DFT code (236 atoms): 468 s on 16 vCPUs (AMD EPYC).", "r²SCAN single point in our DFT code (236 atoms): 2,179 s on 16 vCPUs (Intel Xeon)."]}